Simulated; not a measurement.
{"formula": "LiZnP", "space_group": "F-43m", "property": "relaxed structure and ground state", "method": {"name": "RPBE", "program": "dft", "in_general": "The crystal is relaxed with density functional theory in a plane-wave PAW code, using RPBE, a GGA functional, with spin. DFT starts from a learned potential's guess (PET-MAD or PET-OMat) where that lies near the starting structure, and from the starting structure too where the guess goes far. A few collinear magnetic orders are tried wherever a moment survives, and the relaxation keeps the starting symmetry unless such an order lowers it. All this is at 0 K, for perfectly ordered crystals, without zero-point energy, spin–orbit coupling, a Hubbard U or long-range dispersion forces."}, "structure": {"cell": {"a": 5.814}, "sites": [["Li", "4a", 0, 0, 0], ["Zn", "4b", 0.5, 0.5, 0.5], ["P", "4c", 0.25, 0.25, 0.25]], "relaxed_in": "RPBE", "starting_structure": "a measured one from the Crystallography Open Database", "before_relaxation": {"space_group": "F-43m", "cell": {"a": 5.779}, "sites": [["Li", "4a", 0, 0, 0], ["Zn", "4b", 0.5, 0.5, 0.5], ["P", "4c", 0.25, 0.25, 0.25]]}}, "values": {"volume_Å3_per_atom": 16.38, "density_g_per_cm3": 3.49, "formation_energy_eV_per_atom": -0.553, "band_gap_eV": 1.45, "least_direct_gap_eV": 1.45, "magnetic_order": "none"}, "measured": ["Measured at an unlisted temperature: a = 5.779 Å (Monatshefte für Chemie 80, 734, 1949; COD 1538772). The relaxed volume is 1.8% larger."], "notes_on_the_results": {"notes": ["Relaxed LiZnP: space group F-43m, 3 atoms in the primitive cell, 16.38 Å³ per atom, 3.49 g/cm³", "Neighbours: Li has 4 P at 2.52 Å and 6 Zn at 2.91 Å [LiP₄ tetrahedron]. Zn has 4 P at 2.52 Å and 6 Li at 2.91 Å [ZnP₄ tetrahedron]. P has 4 Li at 2.52 Å and 4 Zn at 2.52 Å [PLi₄Zn₄ cube].", "Formation energy: −0.553 eV per atom, from bcc Li (space group Im-3m), hcp Zn (space group P6_3/mmc) and black P (space group Cmce; measured enthalpies start from red P or else from white P, which lies higher).", "Magnetism: no moments survive from a start with parallel spins.", "Band gap (RPBE): 1.45 eV, direct, at Γ."]}, "run_times": {"this_calculation": ["RPBE single point, 2 runs (3 atoms): 3 s (6×6×6 k-mesh, spin-polarised) and 3 s (9×9×9 k-mesh) on 4 vCPUs (AMD EPYC).", "RPBE relaxation (3 atoms, 6×6×6 k-mesh, 4 steps): 3 s on 4 vCPUs (AMD EPYC).", "RPBE single point with band energies, 2 runs (3 atoms, 6×6×6 k-mesh): 3 s (bands at 45 k-points) and 3 s (bands at 6 k-points) on 4 vCPUs (AMD EPYC).", "Together these used 60 vCPU-seconds."]}}